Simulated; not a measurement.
{"formula": "Hf2NiZn3", "space_group": "Pmm2", "property": "relaxed structure and formation energy", "method": {"name": "r²SCAN", "program": "dft", "known_error": "On alloys and other crystals with few anions or none in our tests, it missed measured formation enthalpies by 0.05 eV per atom and volumes by 1.5% on average. Its competing phases and elements may have used any of our builds. Put on one zero, their energies agreed within 0.13 meV per atom in nine of ten, but about one magnetic run in fifty ended in another state."}, "notes": ["A learned potential took the relaxation's first steps, and DFT finished it. No distortion of lower symmetry was looked for, except any that an order of spins or orbitals brings, so the crystal may be unstable against one.", "The values with spin–orbit coupling rest on a further run, with no atom moved. All the others leave it out.", "The hull is built from a list of measured and predicted phases of these elements, in the same method. Most of those were relaxed by a learned potential and then loosely by DFT, which in a few left the potential's cell as it was.", "In our tests the cohesive energies of 22 transition metals missed by 0.4 eV per atom on average, and a compound carries its elements' errors in proportion.", "The states at the Fermi level are averaged over about 0.1 eV.", "A label such as Hf1 counts that element's sites, in the structure's order.", "The formation energy is relative to hcp Hf, ferromagnetic fcc Ni and hcp Zn.", "Our list of phases has no other structure of this formula, so none was compared."], "structure": {"cell": {"a": 3.099, "b": 4.213, "c": 7.314}, "sites": [["Hf", "1a", 0, 0, 0], ["Hf", "1b", 0, 0.5, 0.4514], ["Ni", "1c", 0.5, 0, 0.3097], ["Zn", "1c", 0.5, 0, 0.6418], ["Zn", "1d", 0.5, 0.5, 0.1374], ["Zn", "1d", 0.5, 0.5, 0.8036]], "relaxed_in": "r²SCAN", "before_relaxation": {"source": "a calculated one from the Alexandria database", "space_group": "Pmm2", "cell": {"a": 3.077, "b": 4.287, "c": 7.421}, "sites": [["Hf", "1a", 0, 0, 0], ["Hf", "1b", 0, 0.5, 0.4517], ["Ni", "1c", 0.5, 0, 0.3069], ["Zn", "1c", 0.5, 0, 0.6401], ["Zn", "1d", 0.5, 0.5, 0.1363], ["Zn", "1d", 0.5, 0.5, 0.8023]]}}, "values": {"formation_energy_eV_per_atom": -0.301, "energy_above_hull_meV_per_atom": 63, "cohesive_energy_eV_per_atom": 3.93, "band_gap_eV": 0.0, "states_at_fermi_level_per_eV_per_atom": 0.73, "unenhanced_sommerfeld_coefficient_mJ_per_K2_per_mol_of_atoms": 1.73, "density_g_per_cm3": 10.64, "volume_Å3_per_atom": 15.91, "magnetic_order": "none", "list_of_orders": [{"order": "parallel spins (0.2 μB on Ni)", "energy_meV_per_magnetic_atom": -2.6}, {"order": "parallel spins (0.1 μB on Ni)", "energy_meV_per_magnetic_atom": -0.7}, {"order": "no moments", "energy_meV_per_magnetic_atom": 0}], "formation_energy_with_spin_orbit_eV_per_atom": -0.301, "band_gap_with_spin_orbit_eV": 0.0, "states_at_fermi_level_with_spin_orbit_per_eV_per_atom": 0.74, "dimensions_of_bonding": 3, "is_polar": true, "nearest_neighbours_Å": {"Zn–Zn": 2.42, "Ni–Zn": 2.43, "Hf–Ni": 2.74, "Hf–Zn": 2.77}, "neighbours": {"Hf1": "2 Ni at 2.74 Å, 10 Zn (4 at 2.80, 4 at 2.98 and 2 at 3.04 Å) and 2 Hf at 3.10 Å", "Hf2": "8 Zn (2 at 2.77, 4 at 2.96 and 2 at 3.01 Å), 4 Ni at 2.81 Å and 2 Hf at 3.10 Å", "Ni": "3 Zn (1 at 2.43 and 2 at 2.45 Å), 6 Hf (2 at 2.74 and 4 at 2.81 Å) and 2 Ni at 3.10 Å", "Zn1": "4 Zn (2 at 2.42 and 2 at 3.10 Å), 1 Ni at 2.43 Å and 6 Hf (4 at 2.96 and 2 at 3.04 Å)", "Zn2": "3 Zn (1 at 2.44 and 2 at 3.10 Å), 2 Ni at 2.45 Å and 6 Hf (2 at 2.77 and 4 at 2.80 Å)", "Zn3": "5 Zn (2 at 2.42, 1 at 2.44 and 2 at 3.10 Å) and 6 Hf (4 at 2.98 and 2 at 3.01 Å)"}, "lowest_mixture_of_other_formulas": [{"formula": "HfZn2", "space_group": "Fd-3m", "share_of_atoms": 0.5, "formation_energy_eV_per_atom": -0.288, "structure_is_from": "the Materials Project"}, {"formula": "HfNiZn", "space_group": "P-62m", "share_of_atoms": 0.5, "formation_energy_eV_per_atom": -0.44, "structure_is_from": "Alexandria"}], "energy_above_that_mixture_meV_per_atom": 63}, "notes_on_the_results": {"notes": ["No state is clearly lower than this one, of those found from 11 collinear starts. The list's distances and energies, per magnetic atom, are from rougher runs with fewer k-points, on the structure relaxed from parallel spins. With the two compared states relaxed and with the full k-points, the lowest of them lies 0.2 meV per magnetic atom below this state, which is too little to count. The atoms that count as magnetic here are half of the Hf and all of the Ni."]}, "run_times": {"relaxation_and_ground_state": ["The learned potential PET-OMat, first guess at the structure, which DFT may not use (6 atoms): 8 s on 4 vCPUs (AMD EPYC).", "r²SCAN single point, 17 runs: from 11 s (6 atoms, 336 k-points, light settings) to 2.8 min (12 atoms, 192 k-points, spin-polarised, light settings) on 4 vCPUs (Intel Xeon), summing to 14 min.", "r²SCAN single point, 3 runs (spin-polarised): from 36 s (12 atoms, 504 k-points) to 3.9 min (24 atoms, 144 k-points, light settings) on 16 vCPUs, summing to 5.7 min.", "r²SCAN relaxation, 2 runs (6 atoms, 392 k-points, spin-polarised, 5 steps): 27 to 37 s each on 16 vCPUs.", "r²SCAN single point with band energies (6 atoms, 448 k-points, bands at 394 k-points): 10 s on 16 vCPUs (AMD EPYC).", "r²SCAN single point with density of states (6 atoms, 216 k-points, 1,728-point k-mesh for the density of states): 58 s on 4 vCPUs (Intel Xeon).", "r²SCAN+SOC single point with density of states (6 atoms, 216 k-points, 1,728-point k-mesh for the density of states): 40 s on 16 vCPUs (Intel Xeon).", "Together these used 3.0 vCPU-hours."]}}